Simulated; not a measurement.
{"property": "XPS core-level shifts at a defect", "host": "rhombohedral LaAlO₃", "formula": "LaAlO3", "space_group": "R-3c", "defect": "vanadium (V, which isn't a vacancy) on a site of Al", "symbol": "V_Al(+2)", "charge": 2, "series": ["Core-level shifts of the host's atoms around a guest on a site of Al in rhombohedral LaAlO₃"], "method": "Every value is calculated by DFT, and not measured, in the plane-wave PAW program VASP 6.6.1. The cell has 160 sites, on a lattice from r²SCAN in our DFT code, with one mean-value k-point, a cutoff of 410 eV and the PAW files Al_GW, La, O and V_sv. The start is the lowest state of this charge in an earlier search of many sites, shapes and spins, in r²SCAN and HSE06. Its relaxation is in the meta-GGA r²SCAN, as a closed shell. That state's bonds, charges and core levels are used to choose at most three atoms, within 5.5 Å of the defect. On that structure, r²SCAN, the screened hybrid HSE06 and the GGA PBEsol give each one's binding energy as the difference of two total energies (ΔSCF), without and with a whole core hole. Its electron leaves the cell, the valence electrons relax, and the atoms and the other core electrons are held. The hole has no spin, and there is no spin–orbit coupling. Such an energy holds a constant of the PAW file, so only its shift is given, from a reference in the same supercell. Our own code aligns each cell with the perfect one by its far atoms' core levels, and takes out the potential of a charged defect's images, as Kumagai and Oba's point charges (Phys. Rev. B 89, 195205) in the crystal's calculated static permittivity. Bader charges are from critic2, with the smooth valence density summed in the whole density's basins, so they can differ from all-electron ones. The warm-ups start from neutral atoms' density, which in a charged cell draws a harmless warning from VASP's mixer (BRMIX).", "definitions": "A positive shift is to a higher binding energy. It's that between two peaks of one sample, with one Fermi level, in the limit of few defects. A defect that moves the Fermi level also moves all the peaks together, which isn't counted. A charged defect's own potential is counted, with no screening by free carriers or by a nearby defect of the other sign. The initial-state part is from the Kohn–Sham core level in the ground state, and the screening part is the rest, which is negative where the electrons screen the hole better than at the reference. The final state is the one that an SCF with a closed shell reached, and there are no satellites, widths or intensities. Few atoms lie beside a dilute defect, so a shift doesn't show that its peak could be seen. A small v is a vacancy.", "lab_check": "This method missed its lab check, whose mark was a mean miss of 25%. On 36 shifts of a host's atom with one or two known bonds changed, r²SCAN's mean miss was 0.63 eV, or 56% of the measured shifts' mean size (59% in HSE06 and 52% in PBEsol). Of the 34 that were measured at 0.3 eV or more, it gave 33 the right sign and 1 almost no shift, but it gave the smaller shift of Si–H in silicon the wrong sign. All are lines of O, C, Si, Ge or As, so no metal's line was checked, and none was measured at a lone defect in a bulk crystal. They are of the same bond at a surface, at an interface or in a film, where its strain, screening and charge differ. Our shift was too large in 13 of the 14 where our defect was charged (mostly O–H), and too small in 15 of the 22 where it was neutral. On 6 shifts between two forms of a guest, mostly in heavily doped or implanted samples, r²SCAN's mean miss was 2.55 eV (89%), with every sign right. Most of that miss is from two shifts in SiO₂ between forms of opposite charge, which it made about 2.5 times too large.", "known_error": "In our tests in r²SCAN, a cell about twice as large moved 35 shifts at 16 charged defects by a mean 0.02 eV (1.5% of their mean size) and at most 0.08, and 12 shifts at 6 neutral ones by a mean 0.04 eV (6%) and at most 0.15, at a deep defect in silicon. A cutoff of 600 eV with harder PAW files for the light elements moved 20 shifts by a mean 0.01 eV (0.7%). Like atoms' core levels in the perfect cells differ by up to 0.04 eV, and mostly by under 0.01, so a shift of under 0.1 eV means little. Searching 47 defects again, with three times the random moves, found a state that was over 0.1 eV lower at 5 of their 154 stable charges (3%), all in oxides.", "notes": ["V's own line isn't given, as this defect is the reference for V's other forms in this crystal.", "In our tests on a few gas molecules, the frozen core of this PAW file for Al put two Al 2p shifts a mean 0.15 eV (12%) off all-electron ΔSCF's in PySCF."], "lines": [{"line": "O 1s", "atom": "O2", "which": "the O whose bonds the defect changes most, or one of several such, which is on or near a site of its own, 1.9 Å from the nearest part of the defect", "neighbours_in_r²SCAN": "1 V at 1.87 Å, 1 Al at 1.98 Å and 4 La at 2.56 to 2.94 Å", "Bader_charge_in_r²SCAN_e": -1.32, "against": "the line of O in the perfect crystal", "shift_eV": {"r²SCAN": 0.62, "HSE06": 0.72, "PBEsol": 0.55}, "agreement_between_methods": "The three methods agree on the sign. They span 0.17 eV, or 27% of their mean size.", "parts_in_r²SCAN_eV": {"initial_state": 1.27, "screening": -0.65}, "alignment_and_images_included_in_r²SCAN_eV": 0.26, "reference_sites_in_r²SCAN": [{"neighbours": "2 Al at 1.90 Å and 4 La at 2.52 to 2.85 Å", "Bader_charge_e": -1.55}]}, {"line": "Al 2p", "atom": "Al17", "which": "of the Al at and around the defect, the one with the largest initial-state shift, which is on or near a site of its own, 3.8 Å from the nearest part of the defect", "neighbours_in_r²SCAN": "6 O at 1.87 to 1.98 Å", "Bader_charge_in_r²SCAN_e": 2.52, "against": "the line of Al in the perfect crystal", "shift_eV": {"r²SCAN": 0.27, "HSE06": 0.29, "PBEsol": 0.25}, "agreement_between_methods": "The three methods agree on the sign. They span 0.04 eV, or 15% of their mean size.", "parts_in_r²SCAN_eV": {"initial_state": 0.3, "screening": -0.03}, "alignment_and_images_included_in_r²SCAN_eV": 0.25, "reference_sites_in_r²SCAN": [{"neighbours": "6 O at 1.90 Å", "Bader_charge_e": 2.52}]}], "structure_in_r²SCAN": {"shape": "One V lies on a 6-fold site of Al, with 6 O at 1.87 Å.", "largest_force_eV_per_Å": 0.04, "nearest_and_most_shifted_atoms": {"columns": "atom, x, y and z (Å from the defect's middle), Bader charge (e), and initial-state shift (eV; Al 2p, La 3d and O 1s) from its own site in the perfect crystal, or for one of the defect's own atoms from its reference", "rows": ["V1 0.000 0.000 0.000 +2.30 –", "O2 0.190 1.522 1.072 -1.32 +1.27", "O3 -1.414 -0.593 1.073 -1.32 +1.27", "O4 -0.190 -1.522 -1.072 -1.32 +1.27", "O5 -1.219 0.925 -1.078 -1.32 +1.27", "O6 1.219 -0.924 1.078 -1.32 +1.27", "O7 1.415 0.593 -1.073 -1.32 +1.27", "La8 0.000 0.000 3.352 +2.16 +0.22", "La9 0.000 0.000 -3.353 +2.16 +0.22", "La10 -0.005 -3.172 1.117 +2.16 +0.25", "La11 -2.745 1.591 1.117 +2.16 +0.25", "La12 2.750 1.582 1.117 +2.16 +0.25", "La13 -2.750 -1.582 -1.117 +2.16 +0.25", "La14 0.006 3.173 -1.117 +2.16 +0.25", "La15 2.746 -1.591 -1.117 +2.16 +0.25", "Al16 -2.710 -1.567 2.207 +2.52 +0.30", "Al17 2.711 1.567 -2.207 +2.52 +0.30"]}, "primitive_cell_Å": ["-2.6844 1.5498 4.3704", "-2.6844 -1.5498 -4.3704", "0.0000 -3.0997 4.3704"], "supercell_matrix": [[-1, 1, -1], [-1, 1, 3], [3, 1, -1]], "nearest_image_Å": 13.1}, "run_times": ["r²SCAN relaxation in VASP, with core levels and a triplet's single point (160 atoms): 1,866 s on 16 vCPUs (AMD EPYC).", "r²SCAN relaxation of the perfect cell in VASP, with core levels (160 atoms): 335 s on 16 vCPUs (Intel Xeon).", "r²SCAN single point in VASP, and its Bader charges in critic2, 2 runs (160 atoms): 338 to 360 s each on 16 vCPUs (AMD EPYC, Intel Xeon).", "r²SCAN single points without a core hole and with each, in VASP, from a semilocal warm-up, 3 runs (160 atoms): 584 to 1,768 s each on 16 vCPUs (AMD EPYC, Intel Xeon).", "HSE06 single point without a core hole, in VASP, from a semilocal warm-up, 2 runs (160 atoms): 1,939 to 3,052 s each on 16 vCPUs (AMD EPYC).", "HSE06 single point with a core hole, in VASP, from a semilocal warm-up, 4 runs (160 atoms): 1,308 to 2,654 s each on 16 vCPUs (AMD EPYC, Intel Xeon).", "PBEsol single points without a core hole and with each, in VASP, from a semilocal warm-up, 3 runs (160 atoms): 439 to 822 s each on 16 vCPUs (AMD EPYC, Intel Xeon).", "PBEsol single point without a core hole, in VASP, from a semilocal warm-up (160 atoms): 353 s on 16 vCPUs (AMD EPYC)."]}